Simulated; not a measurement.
{"formula": "Ca6IrZn", "space_group": "Amm2", "property": "plasma frequency and Fermi velocity", "method": {"name": "r²SCAN", "program": "The DFT code and BoltzTraP2 26.3.1", "known_error": "In our tests on 28 metals, its plasma frequencies missed the measured ones by 13% in the median and were mostly too high, most of all in the magnets Fe and FeSn, at 1.7 and 2.6 times the measured."}, "notes": ["BoltzTraP2 interpolated the bands from 1020 irreducible k-points. The sums over the Fermi surface are at 300 K, without spin–orbit coupling. The plasma frequency is Drude's, unscreened. All electrons are taken to have one mean free path λ, which isn't calculated. Correlations that make electrons heavier are left out.", "These are the figures of the magnetic order that is given, and can change much with that order."], "caution": "The crystal's structure or ground state is in some doubt; see the notes after the results.", "structure": {"cell": {"a": 9.519, "b": 4.141, "c": 12.856}, "sites": [["Ca", "2a", 0, 0, 0], ["Ca", "2b", 0.5, 0, 0.1526], ["Ca", "4c", 0.1726, 0, 0.737], ["Ca", "4c", 0.3005, 0, 0.4382], ["Ir", "2a", 0, 0, 0.3448], ["Zn", "2b", 0.5, 0, 0.833]], "relaxed_in": "r²SCAN", "starting_structure": "a calculated one from the Open Quantum Materials Database"}, "values": {"plasma_frequency_eV": 2.64, "rms_fermi_velocity_1e5_m_per_s": 3.6, "resistivity_times_mean_free_path_1e-16_ohm_m2": 27.9, "lowest_plasma_frequency_eV": 2.39, "highest_plasma_frequency_eV": 2.84, "resistivity_times_mean_free_path_along_best_axis_1e-16_ohm_m2": 25.7, "resistivity_times_mean_free_path_along_worst_axis_1e-16_ohm_m2": 31.4, "spin_polarisation_of_current_percent": 5}, "ground_state": {"method": "r²SCAN", "program": "dft", "energy_above_hull_meV_per_atom": 22, "magnetic_order": "ferromagnetic", "kind_of_order_is_decided_in_this_method": false}, "notes_on_the_results": {"notes": ["The plasma frequency is 2.84 eV along b, 2.67 along c and 2.39 along a, with a root mean square of 2.64.", "The resistivity times λ is 25.7 × 10⁻¹⁶ Ω m² along b, 27.3 along c and 31.4 along a, with a harmonic mean of 27.9.", "The mean plasma frequency is 1.91 eV for the majority spin and 1.82 eV for the minority spin, which add in squares. In these sums the two spins have 0.33 and 0.32 states per eV and atom, with root-mean-square velocities of 3.66 and 3.54 × 10⁵ m/s. With one relaxation time, the current's spin polarisation is 5%, in favour of the majority spin.", "The remaining notes are on the crystal's structure and ground state.", "DFT often gives a metal weak moments that the real one lacks, so this one's may not be real."]}, "run_times": {"this_property": ["r²SCAN single point with band energies, 7 runs (8 atoms, 400 k-points, spin-polarised): from 73 s (bands at 168 k-points) to 3.3 min (bands at 1,020 k-points) on 16 vCPUs (AMD EPYC), summing to 13 min.", "BoltzTraP2, band interpolation and Boltzmann transport, 4 runs (8 atoms): from 3 s (11 bands, 66 irreducible k-points) to 12 s (12 bands, 1,020 irreducible k-points) on 4 vCPUs (AMD EPYC), summing to 24 s.", "Together these used 3.4 vCPU-hours."]}}